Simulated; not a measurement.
{"formula": "OsP2", "space_group": "Pnnm", "property": "relaxed structure and ground state", "method": {"name": "MS2", "program": "VASP 6.6.1", "in_general": "The crystal is relaxed with density functional theory in VASP, a plane-wave PAW code, using MS2, a meta-GGA functional, with spin. DFT starts from a learned potential's guess (PET-MAD or PET-OMat) where that lies near the starting structure, and from the starting structure too where the guess goes far. A few collinear magnetic orders are tried wherever a moment survives, and the relaxation keeps the starting symmetry unless such an order lowers it. All this is at 0 K, for perfectly ordered crystals, without zero-point energy, spin–orbit coupling, a Hubbard U or long-range dispersion forces. VASP gives the energies, forces and stresses, and our own optimiser moves the atoms and the cell, with the stress corrected for the finite cutoff. In our tests, runs on one structure settled in states up to 0.17 eV per atom apart, and volumes were up to 8% too small."}, "values": {"volume_Å3_per_atom": 14.57, "density_g_per_cm3": 9.58, "formation_energy_eV_per_atom": -0.457, "band_gap_eV": 0.8, "least_direct_gap_eV": 1.15, "magnetic_order": "none"}, "structure": {"cell": {"a": 5.088, "b": 5.896, "c": 2.914}, "sites": [["Os", "2a", 0, 0, 0], ["P", "4g", 0.1608, 0.3732, 0]], "relaxed_in": "MS2", "starting_structure": "a measured one from the Crystallography Open Database", "before_relaxation": {"space_group": "Pnnm", "cell": {"a": 5.101, "b": 5.902, "c": 2.918}, "sites": [["Os", "2a", 0, 0, 0], ["P", "4g", 0.1634, 0.3723, 0]]}}, "measured": ["Measured at an unlisted temperature: a = 5.101 Å, b = 5.902 Å and c = 2.918 Å (Acta Chemica Scandinavica A 31, 253, 1977; COD 9009916). The relaxed volume is 0.5% smaller. In the measured cell, the relaxed fractional coordinates put every atom within 0.02 Å of its measured place."], "notes_on_the_results": {"notes": ["Relaxed OsP₂: space group Pnnm, 6 atoms in the primitive cell, 14.57 Å³ per atom, 9.58 g/cm³", "Neighbours: Os has 6 P (2 at 2.35 and 4 at 2.38 Å) and 2 Os at 2.91 Å [OsP₆ octahedron, angles 76 to 104°]. P has 1 P at 2.22 Å and 3 Os (1 at 2.35 and 2 at 2.38 Å).", "Formation energy: −0.457 eV per atom, from hcp Os (space group P6_3/mmc) and black P (space group Cmce; measured enthalpies usually start from red P or else from white P, which lies higher).", "Magnetism: no moments survive from a start with parallel spins.", "Band gap (MS2): 0.80 eV, indirect, from Γ to a point near k = (0.01, 0.01, 0.17). The least direct gap is 1.15 eV, at a point near k = (0, 0, 0.09). Here k is in the reciprocal axes of the conventional cell."]}, "run_times": {"this_calculation": ["The learned potential PET-MAD, first guess at the structure, which DFT may not use (6 atoms): 11 s on 4 vCPUs (AMD EPYC).", "VASP, MS2 single point, 3 runs (6 atoms): from 48 s (60 k-points, spin-polarised, light settings) to 78 s (256 k-points) on 4 vCPUs (AMD EPYC), summing to 3.2 min.", "The learned potential PET-OMat, finite-difference Hessian to precondition DFT's relaxation, 2 runs (6 atoms): 6 to 10 s each on 4 vCPUs (AMD EPYC).", "VASP, MS2 relaxation, 2 runs (6 atoms): 2.4 min (224 k-points, 3 steps) and 2.5 min (108 k-points, 4 steps) on 4 vCPUs (AMD EPYC).", "VASP, MS2 single point with band energies (6 atoms, 224 k-points, bands at 306 k-points): 4.9 min on 4 vCPUs (AMD EPYC).", "Together these used 54 vCPU-minutes."]}}